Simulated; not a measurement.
{"formula": "KI", "space_group": "Fm-3m", "property": "a first look at the mean thermal expansion and, from orthorhombic up, each axis's", "method": {"name": "quasi-harmonic phonons in a learned potential, starting from the crystal as relaxed in r²SCAN+rVV10", "program": "the learned potential PET-MAD", "settings": {"potential": "PET-MAD"}, "run_in": "PET-MAD", "by_quantity": ["bulk modulus: PET-MAD, Reuss's bound at 300 K, on a structure that the potential relaxed and DFT didn't", "Grüneisen parameter, linear thermal expansion: PET-MAD, quasi-harmonic to first order, on a structure that the potential relaxed and DFT didn't, at 300 K", "heat capacity: PET-MAD, quasi-harmonic to first order, at constant pressure, on a structure that the potential relaxed and DFT didn't, at 300 K"], "in_general": "The potential, not DFT, relaxes the crystal, whose phonons are calculated with it pulled and pushed. Grüneisen's relation gives the expansion, at the volume of 0 K. A potential's phonons can change erratically with strain. Which axis expands most is often wrong. The potential gives the forces and stresses. Our own scripts relax the crystal and take its compliance and force constants by finite differences, phonopy interpolates those, and the scripts sum over the modes.", "caveats": ["This first-order formula was chosen here over the full quasi-harmonic one because it matched measured expansions better, and this crystal may have been among those compared."]}, "structure": {"cell": {"a": 7.006}, "sites": [["K", "4a", 0, 0, 0], ["I", "4b", 0.5, 0.5, 0.5]], "relaxed_in": "r²SCAN+rVV10", "starting_structure": "a measured one from the Crystallography Open Database"}, "values": {"mean_linear_thermal_expansion_at_300_K_by_a_learned_potential_in_10⁻⁶/K": 38.2, "mean_linear_thermal_expansion_from_300_to_1000_K_by_a_learned_potential_in_10⁻⁶/K": null, "mean_Grüneisen_parameter_at_300_K_by_a_learned_potential": 1.45, "thermal_pressure_coefficient_at_300_K_by_a_learned_potential_in_MPa/K": 1.33, "Reuss_bulk_modulus_at_300_K_by_a_learned_potential_in_GPa": "10.2 (and 11.9 at 0 K without vibrations)", "heat_capacity_at_constant_pressure_at_300_K_by_a_learned_potential_in_J/(K·mol_of_atoms)": 25.9, "thermal_expansion_along_a_at_300_K_by_a_learned_potential_in_10⁻⁶/K": 38.2, "thermal_expansion_along_b_at_300_K_by_a_learned_potential_in_10⁻⁶/K": 38.2, "thermal_expansion_along_c_at_300_K_by_a_learned_potential_in_10⁻⁶/K": 38.2}, "notes_on_the_results": {"notes": ["Thermal expansion, quasi-harmonic to first order, in the learned potential PET-MAD, which learned r²SCAN. The potential itself relaxed the crystal, to 44.25 Å³ per atom, and every value here is for that structure, which DFT didn't relax. The phonons are on a dense mesh, with the crystal pulled and pushed a little. It leaves out electrons, spins, defects, melting and other changes of phase, and any anharmonicity beyond the modes' shift with strain.", "At 300 K the mean linear coefficient is 38.2 × 10⁻⁶/K. The mean coefficient is 33.8 at 100 K, 37.5 at 200 K and 38.5 at 400 K. By 500 K its mean length has changed by over 1.7%, beyond which this first-order theory isn't trusted. At face value, and if the crystal stays solid, it gives an average of 38.6 from 300 to 1000 K, which isn't counted as a result. The modes and the stiffness are kept as at 0 K, so a real crystal's coefficient usually rises further when hot.", "At 300 K the coefficient is the mean Grüneisen parameter, 1.45, times the heat capacity, 0.92 J/(K cm³), over three times the bulk modulus, 11.6 GPa by Reuss's bound, all at the volume that zero-point motion gives at 0 K. The first two multiply to the thermal pressure coefficient, by which the pressure rises at fixed volume: 1.33 MPa/K.", "The lower half of the modes, at 46 cm⁻¹ on average and with 88% of their kinetic energy on I, have a Grüneisen parameter of 0.91, and add 12.1 × 10⁻⁶/K to the mean coefficient. For the upper half (105 cm⁻¹, 88% on K) those are 2.00 and 26.1.", "Zero-point motion changes the static crystal's volume by +0.73%, and warming to 300 K by a further +2.86%. That takes the bulk modulus from the static crystal's 11.9 GPa to 10.2. The heat capacity at 300 K is 24.6 J/(K·mol of atoms) at constant volume, and 25.9 at constant pressure."]}, "run_times": {"this_calculation": ["The learned potential PET-MAD, relaxation (2 atoms): 14 s on 4 vCPUs (AMD EPYC).", "The learned potential PET-MAD, relaxation, and quasi-harmonic phonons in supercells (2-atom unit cell): 28 s on 4 vCPUs (AMD EPYC).", "Together these used 2.8 vCPU-minutes."]}}